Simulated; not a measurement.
{"formula": "MgP4O6Cl10", "space_group": "P-1", "property": "electric field gradients and quadrupole couplings", "method": {"name": "r²SCAN+rVV10", "program": "dft", "known_error": "In our tests on 74 crystals, 83 quadrupole couplings of various elements lay typically 10% from the measured ones, and within 25% four times in five, though small ones can be far off."}, "notes": ["The gradients are for atoms at rest. Vzz is the tensor's principal value of largest size. A coupling is the size of eQVzz/h, for the isotope's tabulated quadrupole moment Q (Stone, IAEA, INDC(NDS)-0833, 2021). A site's number counts its element's sites in the structure's order.", "The remaining notes are on the crystal's structure and ground state.", "The gap in r²SCAN+rVV10 is typically 20 to 30% too narrow, by our tests."], "values": {"sites": {"Mg": {"Vzz_1e21_V_per_m2": -0.59, "asymmetry": 0.57, "isotope": "25Mg", "quadrupole_coupling_size_MHz": 2.82, "highest_NQR_line_MHz": 0.8}, "P1": {"Vzz_1e21_V_per_m2": -8.86, "asymmetry": 0.51}, "P2": {"Vzz_1e21_V_per_m2": -6.03, "asymmetry": 0.05}, "P3": {"Vzz_1e21_V_per_m2": -8.3, "asymmetry": 0.53}, "P4": {"Vzz_1e21_V_per_m2": -6.19, "asymmetry": 0.14}, "O1": {"Vzz_1e21_V_per_m2": 8.53, "asymmetry": 0.04, "isotope": "17O", "quadrupole_coupling_size_MHz": 5.28, "highest_NQR_line_MHz": 1.58}, "O2": {"Vzz_1e21_V_per_m2": 8.52, "asymmetry": 0.17, "isotope": "17O", "quadrupole_coupling_size_MHz": 5.27, "highest_NQR_line_MHz": 1.57}, "O3": {"Vzz_1e21_V_per_m2": 8.5, "asymmetry": 0.11, "isotope": "17O", "quadrupole_coupling_size_MHz": 5.26, "highest_NQR_line_MHz": 1.57}, "O4": {"Vzz_1e21_V_per_m2": 8.71, "asymmetry": 0.12, "isotope": "17O", "quadrupole_coupling_size_MHz": 5.39, "highest_NQR_line_MHz": 1.61}, "O5": {"Vzz_1e21_V_per_m2": 8.45, "asymmetry": 0.07, "isotope": "17O", "quadrupole_coupling_size_MHz": 5.23, "highest_NQR_line_MHz": 1.57}, "O6": {"Vzz_1e21_V_per_m2": 8.6, "asymmetry": 0.12, "isotope": "17O", "quadrupole_coupling_size_MHz": 5.32, "highest_NQR_line_MHz": 1.59}, "Cl1": {"Vzz_1e21_V_per_m2": 25.8, "asymmetry": 0.07, "Vzz_axis": "towards a neighbouring P", "isotope": "35Cl", "quadrupole_coupling_size_MHz": 51.0, "highest_NQR_line_MHz": 25.5}, "Cl2": {"Vzz_1e21_V_per_m2": 29.8, "asymmetry": 0.05, "Vzz_axis": "towards a neighbouring P", "isotope": "35Cl", "quadrupole_coupling_size_MHz": 58.8, "highest_NQR_line_MHz": 29.4}, "Cl3": {"Vzz_1e21_V_per_m2": 26.9, "asymmetry": 0.1, "Vzz_axis": "towards a neighbouring P", "isotope": "35Cl", "quadrupole_coupling_size_MHz": 53.2, "highest_NQR_line_MHz": 26.6}, "Cl4": {"Vzz_1e21_V_per_m2": 29.9, "asymmetry": 0.07, "Vzz_axis": "towards a neighbouring P", "isotope": "35Cl", "quadrupole_coupling_size_MHz": 59.0, "highest_NQR_line_MHz": 29.5}, "Cl5": {"Vzz_1e21_V_per_m2": 27.0, "asymmetry": 0.07, "Vzz_axis": "towards a neighbouring P", "isotope": "35Cl", "quadrupole_coupling_size_MHz": 53.3, "highest_NQR_line_MHz": 26.7}, "Cl6": {"Vzz_1e21_V_per_m2": 30.2, "asymmetry": 0.06, "Vzz_axis": "towards a neighbouring P", "isotope": "35Cl", "quadrupole_coupling_size_MHz": 59.7, "highest_NQR_line_MHz": 29.9}, "Cl7": {"Vzz_1e21_V_per_m2": 29.9, "asymmetry": 0.04, "Vzz_axis": "towards a neighbouring P", "isotope": "35Cl", "quadrupole_coupling_size_MHz": 59.1, "highest_NQR_line_MHz": 29.5}, "Cl8": {"Vzz_1e21_V_per_m2": 29.6, "asymmetry": 0.03, "Vzz_axis": "towards a neighbouring P", "isotope": "35Cl", "quadrupole_coupling_size_MHz": 58.4, "highest_NQR_line_MHz": 29.2}, "Cl9": {"Vzz_1e21_V_per_m2": 26.1, "asymmetry": 0.05, "Vzz_axis": "towards a neighbouring P", "isotope": "35Cl", "quadrupole_coupling_size_MHz": 51.6, "highest_NQR_line_MHz": 25.8}, "Cl10": {"Vzz_1e21_V_per_m2": 30.1, "asymmetry": 0.03, "Vzz_axis": "towards a neighbouring P", "isotope": "35Cl", "quadrupole_coupling_size_MHz": 59.4, "highest_NQR_line_MHz": 29.7}}}, "structure": {"cell": {"a": 9.792, "b": 10.677, "c": 11.229, "alpha": 110.49, "beta": 94.04, "gamma": 117.8}, "sites": [["Mg", "2i", 0.2421, 0.0161, 0.4456], ["P", "2i", 0.0163, 0.157, 0.4143], ["P", "2i", 0.0943, 0.2921, 0.8238], ["P", "2i", 0.3832, 0.7644, 0.3548], ["P", "2i", 0.4476, 0.1715, 0.2506], ["O", "2i", 0.0206, 0.8387, 0.3016], ["O", "2i", 0.142, 0.9632, 0.586], ["O", "2i", 0.169, 0.1699, 0.4626], ["O", "2i", 0.3072, 0.8549, 0.4085], ["O", "2i", 0.3216, 0.057, 0.2842], ["O", "2i", 0.4571, 0.1913, 0.5729], ["Cl", "2i", 0.0064, 0.87, 0.778], ["Cl", "2i", 0.0463, 0.254, 0.9813], ["Cl", "2i", 0.0453, 0.3711, 0.5106], ["Cl", "2i", 0.1025, 0.4913, 0.8578], ["Cl", "2i", 0.2319, 0.5372, 0.3168], ["Cl", "2i", 0.3174, 0.3408, 0.8357], ["Cl", "2i", 0.3422, 0.8119, 0.7099], ["Cl", "2i", 0.3896, 0.1156, 0.0574], ["Cl", "2i", 0.3889, 0.7478, 0.168], ["Cl", "2i", 0.4949, 0.3891, 0.3408]], "relaxed_in": "r²SCAN+rVV10", "starting_structure": "a measured one from the Crystallography Open Database"}, "ground_state": {"method": "r²SCAN+rVV10", "program": "dft", "energy_above_hull_meV_per_atom": 0, "magnetic_order": "none"}, "notes_on_the_results": {"notes": ["By Löwdin's projections, Cl10's p orbital along the axis of Vzz holds 1.39 electrons, and the two across it 1.91 each on average; Cl6's p orbital along the axis of Vzz holds 1.39 electrons, and the two across it 1.91 each on average; Cl7's p orbital along the axis of Vzz holds 1.39 electrons, and the two across it 1.91 each on average. These counts move charge from anions to cations, so they compare only between sites with like neighbours, and to about 0.03 electron. In our tests such counts followed large changes of a gradient, but not always those of about 10%."]}, "run_times": {"this_property": ["r²SCAN+rVV10 single point with electric field gradients (42 atoms, 48 k-points): 47 s on 16 vCPUs (AMD EPYC).", "r²SCAN+rVV10 single point (42 atoms, 48 k-points): 63 s on 16 vCPUs (AMD EPYC).", "Together these used 29 vCPU-minutes."]}}